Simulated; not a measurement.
{"formula": "K2AgIn3Se6", "space_group": "C2/c", "property": "relaxed structure and ground state", "method": {"name": "revPBE", "program": "dft", "in_general": "The crystal is relaxed with density functional theory in a plane-wave PAW code, using revPBE, a GGA functional, with spin. DFT starts from a learned potential's guess (PET-MAD or PET-OMat) where that lies near the starting structure, and from the starting structure too where the guess goes far. A few collinear magnetic orders are tried wherever a moment survives, and the relaxation keeps the starting symmetry unless such an order lowers it. All this is at 0 K, for perfectly ordered crystals, without zero-point energy, spin–orbit coupling, a Hubbard U or long-range dispersion forces."}, "structure": {"cell": {"a": 12.116, "b": 12.072, "c": 22.172, "beta": 98.18}, "sites": [["K", "8f", 0.0661, 0.1758, 0.0823], ["K", "8f", 0.1521, 0.4536, 0.4176], ["Ag", "4e", 0, 0.0646, 0.25], ["Ag", "4e", 0, 0.5671, 0.25], ["In", "8f", 0.0356, 0.1842, 0.8867], ["In", "8f", 0.2147, 0.4345, 0.6146], ["In", "8f", 0.2447, 0.1846, 0.75], ["Se", "8f", 0.0488, 0.3326, 0.5437], ["Se", "8f", 0.104, 0.4292, 0.1771], ["Se", "8f", 0.1151, 0.0547, 0.6757], ["Se", "8f", 0.142, 0.2021, 0.3231], ["Se", "8f", 0.1566, 0.0362, 0.9565], ["Se", "8f", 0.154, 0.3141, 0.8247]], "relaxed_in": "revPBE", "starting_structure": "a calculated one from the Materials Project", "before_relaxation": {"space_group": "C2/c", "cell": {"a": 11.748, "b": 11.724, "c": 21.384, "beta": 98.1}, "sites": [["K", "8f", 0.0699, 0.1773, 0.0831], ["K", "8f", 0.1549, 0.4498, 0.4168], ["Ag", "4e", 0, 0.0625, 0.25], ["Ag", "4e", 0, 0.5653, 0.25], ["In", "8f", 0.0351, 0.1862, 0.8886], ["In", "8f", 0.2146, 0.4369, 0.6117], ["In", "8f", 0.2471, 0.186, 0.75], ["Se", "8f", 0.0483, 0.334, 0.5393], ["Se", "8f", 0.1006, 0.4261, 0.1748], ["Se", "8f", 0.1171, 0.0544, 0.6744], ["Se", "8f", 0.1397, 0.201, 0.3254], ["Se", "8f", 0.1564, 0.0385, 0.9609], ["Se", "8f", 0.1556, 0.3175, 0.8257]]}}, "values": {"volume_Å3_per_atom": 33.44, "density_g_per_cm3": 4.16, "formation_energy_eV_per_atom": -0.746, "band_gap_eV": 1.11, "least_direct_gap_eV": 1.11, "magnetic_order": "none"}, "notes_on_the_results": {"notes": ["Relaxed K₂AgIn₃Se₆: space group C2/c, 48 atoms in the primitive cell, 33.44 Å³ per atom, 4.16 g/cm³", "Neighbours: K1 and K2 have 7 Se at 3.47 to 3.73 Å. Ag1 and Ag2 have 4 Se at 2.72 to 2.75 Å [AgSe₄ tetrahedron, angles 105 to 116°]. In1, In2 and In3 have 4 Se at 2.63 to 2.67 Å [InSe₄ tetrahedron, angles 101 to 119°]. Se1 and Se5 have 2 In at 2.66 to 2.67 Å (107° apart) and 3 K at 3.50 to 3.73 Å. Se2, Se3, Se4 and Se6 have 2 In at 2.63 to 2.65 Å, 1 Ag at 2.72 to 2.75 Å and 2 K at 3.47 to 3.73 Å.", "Formation energy: −0.746 eV per atom, from bcc K (space group Im-3m), fcc Ag (space group Fm-3m), tetragonal In (space group I4/mmm) and trigonal Se (space group P3_121).", "Magnetism: no moments survive from a start with parallel spins.", "Band gap (revPBE): 1.11 eV, direct, at Γ."]}, "run_times": {"this_calculation": ["The learned potential PET-MAD, first guess at the structure, which DFT may not use (48 atoms): 10 s on 4 vCPUs (AMD EPYC).", "revPBE single point, 2 runs (48 atoms): 23 s (24 k-points) and 24 s (9 k-points, spin-polarised) on 16 vCPUs (AMD EPYC).", "revPBE relaxation (48 atoms, 9 k-points, 6 steps): 30 s on 16 vCPUs (AMD EPYC).", "revPBE single point with band energies, 2 runs (48 atoms, 9 k-points): 17 s (bands at 5 k-points) and 1.7 min (bands at 40 k-points) on 16 vCPUs.", "Together these used 52 vCPU-minutes."]}}